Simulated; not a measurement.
{"formula": "KSi2BO6", "space_group": "P2_12_12_1", "property": "large polarons", "method": {"name": "r²SCAN, by Fröhlich's model and Feynman's solution of it, from the band masses, the Born charges and the vibrations at Γ", "program": "dft", "known_error": "In our tests on six simple semiconductors and halides, the electrons' coupling lay within 20% of the value that follows from measurements in five (listed by Devreese, arXiv:cond-mat/0004497) and was half of it in CuCl (whose measured phonon we took from memory), and holes, edges of d or f bands and compounds of Pb, Bi or Po weren't tested."}, "notes": ["Masses are in electron masses, at the polar phonons' energy from each band edge, and α is the Fröhlich coupling. The model leaves out short-range forces, which can trap a carrier whatever its α.", "Here k is in the reciprocal vectors of the cell that is given.", "The remaining notes are on the crystal's structure and ground state.", "The gap in r²SCAN is typically 20 to 30% too narrow, by our tests."], "caution": "Some of these results are doubtful; see the notes after them.", "values": {"electron_frohlich_coupling": 2.58, "electron_polaron_binding_meV": 185, "electron_polaron_mass_m_e": 0.88, "hole_frohlich_coupling": 15.8, "hole_polaron_binding_meV": null, "hole_polaron_mass_m_e": null, "mean_longitudinal_polar_phonon_meV": 69}, "structure": {"cell": {"a": 4.705, "b": 9.96, "c": 10.445}, "sites": [["K", "4a", 0.2004, 0.0332, 0.3112], ["Si", "4a", 0.2134, 0.3915, 0.4349], ["Si", "4a", 0.2339, 0.3016, 0.9244], ["B", "4a", 0.2101, 0.2315, 0.6572], ["O", "4a", 0.0136, 0.3043, 0.3408], ["O", "4a", 0.0245, 0.8046, 0.472], ["O", "4a", 0.0454, 0.12, 0.6035], ["O", "4a", 0.1117, 0.255, 0.7891], ["O", "4a", 0.1234, 0.5502, 0.4197], ["O", "4a", 0.1663, 0.357, 0.5851]], "relaxed_in": "r²SCAN", "starting_structure": "a measured one from the Crystallography Open Database"}, "ground_state": {"method": "r²SCAN", "program": "dft", "energy_above_hull_meV_per_atom": 0, "magnetic_order": "none"}, "notes_on_the_results": {"notes": ["ε∞ is 2.45 and ε₀ is 5.65, and 1/ε∞ − 1/ε₀, as a mean over directions, is 0.231. The longitudinal polar modes that screen most lie between 17 and 145 meV. One mean stands for them only roughly.", "Electrons, at Γ: the conductivity mass is 0.52, and α uses ⟨√m⟩² = 0.52. Summed over the polar modes, α is 2.58, and with a mean phonon of 69 meV the length √(ħ/2mω) is 10.2 Å. The polaron is bound by 185 meV, and its mass is 0.88.", "Holes, at a point near k = (0.37, 0, 0): the conductivity mass is 19, and α uses ⟨√m⟩² = 20. Summed over the polar modes, α is 15.85, and with a mean phonon of 69 meV the length √(ħ/2mω) is 1.7 Å. The polaron is bound by 2050 meV, and its mass is 21000. The polaron's binding and mass count as no value, since so strongly coupled a carrier may well trap itself and hop, which a large polaron's model doesn't describe."]}, "run_times": {"this_property": ["r²SCAN DFPT Γ-point phonons, permittivity and Born charges with their ground state (40 atoms, 24 k-points, further k-points of its own for the field's response): 3.1 min on 16 vCPUs (Intel Xeon).", "r²SCAN single point with band energies, 4 runs (40 atoms, 24 k-points): from 7 s (bands at 10 k-points) to 73 s (bands at 99 k-points) on 16 vCPUs, summing to 1.8 min.", "r²SCAN single point with band energies (40 atoms, 24 k-points, bands at 1 k-point): 42 s on 4 vCPUs (Intel Xeon).", "Together these used 81 vCPU-minutes."]}}